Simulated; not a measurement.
{"formula": "C14H18BrNO4S", "space_group": "P2_1", "property": "refractive index and optical absorption", "method": {"name": "r²SCAN+rVV10 by independent particles, moved to HSE06's gap, without excitons, local fields, phonons or spin–orbit coupling", "program": "dft", "known_error": "In our tests on three crystals of molecules or rare-gas atoms the refractive index was 6 to 9% too high, partly because their relaxed cells are denser than the measured ones."}, "notes": ["Local fields, which are strong in a molecule or a molecular ion, would lower the index most along its bonds, and can halve the birefringence, though they hardly changed a carbonate's.", "The onsets rest on HSE06's gap, which is too narrow in such crystals, and leave out excitons, which lower a real edge and so take back much of that error, or reverse it. In our two tests, that gap lay 0.3 and 0.4 eV above the measured edge of absorption.", "The remaining notes are on the crystal's structure and ground state.", "In a crystal of molecules, the gap in r²SCAN+rVV10 was typically 35 to 45% narrower than by G₀W₀ in our tests."], "values": {"refractive_index_at_long_wavelengths": 1.69, "electronic_permittivity": 2.84, "refractive_index_at_589_nm": 1.71, "refractive_index_at_589_nm_by_polarisation": {"along b": 1.63, "nearly perpendicular to the ab plane": 1.74, "at 3° from a": 1.78}, "birefringence_at_long_wavelengths": 0.134, "birefringence_at_589_nm": 0.148, "abbe_number": 34, "onset_of_direct_absorption_at_1_per_μm_eV": 5.25, "onset_above_band_gap_eV": 0.02, "onset_of_direct_absorption_at_10_per_μm_eV": 5.25, "direct_absorption_at_589_nm_per_μm": 0, "efficiency_of_an_ideal_solar_cell_0.5_μm_thick_by_direct_absorption_percent": 0.0}, "structure": {"cell": {"a": 6.459, "b": 14.882, "c": 7.934, "beta": 96.68}, "sites": [["C", "2a", 0.0408, 0, 0.4133], ["C", "2a", 0.0163, 0.4725, 0.8895], ["C", "2a", 0.1108, 0.0013, 0.253], ["C", "2a", 0.0672, 0.755, 0.4518], ["C", "2a", 0.1812, 0.0276, 0.5681], ["C", "2a", 0.1043, 0.7503, 0.6447], ["C", "2a", 0.1627, 0.4714, 0.5725], ["C", "2a", 0.2169, 0.4433, 0.871], ["C", "2a", 0.2651, 0.2462, 0.9646], ["C", "2a", 0.2924, 0.443, 0.7137], ["C", "2a", 0.3226, 0.7758, 0.719], ["C", "2a", 0.3307, 0.6723, 0.9777], ["C", "2a", 0.3579, 0.7676, 0.9122], ["C", "2a", 0.4715, 0.6593, 0.1403], ["H", "2a", 0.0001, 0.7974, 0.7003], ["H", "2a", 0.04, 0.9718, -0.0126], ["H", "2a", 0.0994, 0.2537, 0.5913], ["H", "2a", 0.17, 0.0998, 0.5909], ["H", "2a", 0.065, 0.6835, 0.6889], ["H", "2a", 0.1394, 0.9941, 0.6816], ["H", "2a", 0.1297, 0.8168, 0.4034], ["H", "2a", 0.1394, 0.6984, 0.3936], ["H", "2a", 0.1683, 0.6628, 0.9986], ["H", "2a", 0.2672, 0.0241, 0.2389], ["H", "2a", 0.2179, 0.4695, 0.4488], ["H", "2a", 0.3443, 0.0129, 0.555], ["H", "2a", 0.2431, 0.8115, 0.9611], ["H", "2a", 0.3602, 0.8435, 0.6795], ["H", "2a", 0.3715, 0.6228, 0.8854], ["H", "2a", 0.4493, 0.4198, 0.702], ["H", "2a", 0.4431, 0.7088, 0.2368], ["H", "2a", 0.4624, 0.5921, 0.1922], ["O", "2a", 0.0855, 0.2677, 0.9709], ["O", "2a", 0.275, 0.4224, 0.1989], ["O", "2a", 0.3138, 0.1686, 0.8951], ["O", "2a", 0.4178, 0.9537, 0.9503], ["N", "2a", 0.4331, 0.3018, 0.0185], ["S", "2a", 0.3819, 0.4112, 0.0513], ["Br", "2a", 0.4637, 0.2024, 0.3818]], "relaxed_in": "r²SCAN+rVV10", "starting_structure": "a measured one from the Crystallography Open Database"}, "ground_state": {"method": "r²SCAN+rVV10", "program": "dft", "energy_above_hull_meV_per_atom": 213, "magnetic_order": "none"}, "notes_on_the_results": {"notes": ["Every transition is moved up by 0.84 eV, which makes the least direct gap 5.25 eV, as in HSE06. The band gap in HSE06 is 5.23 eV, and without phonons nothing is absorbed between the two.", "The transition across r²SCAN+rVV10's least direct gap, at Γ, is allowed: its Kane energy 2|p|²/m is 1.36 eV, as a mean over polarisations. Several states lie at each end, and the Kane energy is summed over those at one end.", "Up to 12 eV, the mean ε₂, smoothed by 0.1 eV, has peaks of 2.3 at 5.8 eV, 0.66 at 6.8 eV, 1.0 at 7.3 eV and 2.4 at 8.0 eV."]}, "run_times": {"this_property": ["HSE06 single point with band energies (78 atoms, 8 k-points, bands at 6 k-points): 57 s on 32 vCPUs (Intel Xeon).", "r²SCAN+rVV10 single point with independent-particle optics (78 atoms, 24 k-points, 12-point k-mesh for the optics, 301 bands, k·p interpolation between the k-points): 2.1 min on 16 vCPUs (Intel Xeon).", "r²SCAN+rVV10 single point with independent-particle optics (78 atoms, 24 k-points, 1 k-point for the optics, 117 empty bands): 1.8 min on 16 vCPUs (Intel Xeon).", "Together these used 92 vCPU-minutes."]}}